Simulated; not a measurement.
{"formula": "Sc4CoCu2Al", "space_group": "R-3m", "property": "electric field gradients and quadrupole couplings", "method": {"name": "r²SCAN", "program": "dft", "known_error": "In our tests on 74 crystals, none a known magnet or with a U, 83 quadrupole couplings lay typically 10% from the measured ones, but small ones can be far off, and in four salts with nearly degenerate d orbitals Fe's Mössbauer splittings were mostly 1.6 to 3 times too large."}, "notes": ["The gradients are for atoms at rest. Vzz is the tensor's principal value of largest size. A coupling is the size of eQVzz/h, for the isotope's tabulated quadrupole moment Q (Stone, IAEA, INDC(NDS)-0833, 2021). A site's number counts its element's sites in the structure's order.", "The gradients are those of the magnetic state, whose order, uneven filling of the orbitals or slight distortion can give a site a gradient or an asymmetry that the structure's symmetry forbids. Where it makes a site's atoms differ, the largest is given. An NQR line leaves out the hyperfine field of that order, which would split it.", "The remaining notes are on the crystal's structure and ground state.", "r²SCAN puts the magnetic metals Cr, Fe and Co too low in energy beside many of their compounds, so one that has been made can seem unstable, most of all where that element is among its competing phases.", "r²SCAN can give a metal moments that are too large, or that the real one lacks, and can choose the wrong order."], "caution": "Some of these results are doubtful; see the notes after them.", "structure": {"cell": {"a": 4.602, "c": 22.56}, "sites": [["Sc", "6c", 0, 0, 0.1172], ["Sc", "6c", 0, 0, 0.3689], ["Co", "3a", 0, 0, 0], ["Cu", "6c", 0, 0, 0.2434], ["Al", "3b", 0, 0, 0.5]], "relaxed_in": "r²SCAN", "starting_structure": "a calculated one from the Alexandria database"}, "values": {"sites": {"Sc1": {"Vzz_1e21_V_per_m2": -0.56, "asymmetry": 0.0, "isotope": "45Sc", "quadrupole_coupling_size_MHz": 2.96, "highest_NQR_line_MHz": 0.634}, "Sc2": {"Vzz_1e21_V_per_m2": 0.05, "asymmetry": 0.0, "isotope": "45Sc", "quadrupole_coupling_size_MHz": 0.272, "highest_NQR_line_MHz": 0.058}, "Co": {"Vzz_1e21_V_per_m2": 1.79, "asymmetry": 0.0, "isotope": "59Co", "quadrupole_coupling_size_MHz": 18.2, "highest_NQR_line_MHz": 3.89}, "Cu": {"Vzz_1e21_V_per_m2": -0.59, "asymmetry": 0.0, "Vzz_axis": "along c (towards a neighbouring Sc)", "isotope": "63Cu", "quadrupole_coupling_size_MHz": 3.14, "highest_NQR_line_MHz": 1.57}, "Al": {"Vzz_1e21_V_per_m2": -0.58, "asymmetry": 0.0, "isotope": "27Al", "quadrupole_coupling_size_MHz": 2.05, "highest_NQR_line_MHz": 0.615}}}, "ground_state": {"method": "r²SCAN", "program": "dft", "energy_above_hull_meV_per_atom": 38, "magnetic_order": "ferrimagnetic"}, "notes_on_the_results": {"notes": ["By Löwdin's projections, Cu's d orbitals hold 9.68 electrons, and dxy + dx²−y² − (dxz + dyz)/2 − dz² is 0.00, with z along the axis of Vzz. These counts move charge from anions to cations, so they compare only between sites with like neighbours, and to about 0.03 electron. A positive imbalance makes Vzz more positive, but uneven p orbitals, which aren't counted, often outweigh it.", "At Sc1, Sc2, Co and Al, a coarser mesh of k-points may change the gradient by up to a quarter, or by 0.04 × 10²¹ V/m² where it is small."]}, "run_times": {"this_property": ["r²SCAN single point with electric field gradients, 2 runs (8 atoms, spin-polarised): 39 s (1,372 k-points) and 77 s (2,916 k-points) on 16 vCPUs (AMD EPYC).", "r²SCAN single point (8 atoms, 1,024 k-points, spin-polarised): 44 s on 16 vCPUs (AMD EPYC).", "Together these used 43 vCPU-minutes."]}}